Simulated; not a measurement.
{"formula": "C18H10Cl8CuF4N2S2", "space_group": "P-1", "property": "Bader charges", "method": {"name": "r²SCAN+rVV10, with Bader's analysis of the density", "program": "our DFT code", "known_error": "In our tests on over 100 crystals, our DFT code's and VASP's mean charges of an element differed by 0.01 e in the median, and by about 0.3 e at most, in perchlorates, where our DFT code's match a calculation with all the electrons."}, "notes": ["Sites are numbered by element in the order of the structure's list, and are given only where an element's atoms differ by 0.05 e or more.", "A Bader charge is not an oxidation state: in a salt it's usually smaller, and in an alloy it also counts how the atoms share the space.", "Our own script averages the atoms' charges, and gives any maximum of the density on a bond between two like atoms of a non-metal or metalloid to those atoms.", "The remaining notes are on the crystal's structure and ground state.", "r²SCAN binds monovalent Cu in halides too weakly against divalent Cu and the metal, by 0.3 to 0.5 eV for each Cu atom in our tests against measurement. So it makes the real CuCl, CuBr and CuI unstable, and halides with less Cu too stable.", "Without a U, the gap in r²SCAN+rVV10 of a compound with moments on an open d shell can be several times too narrow.", "r²SCAN+rVV10 can choose the wrong magnetic order, or give one to a crystal that really has none."], "caution": "The crystal's structure or ground state is in some doubt; see the notes after the results.", "values": {"mean_charges_e": {"N": -1.31, "H": 0.12, "Cu": 1.02, "C": 0.28, "S": 0.23, "Cl": -0.3, "F": -0.68}, "charges_of_unlike_sites_e": {"H1": 0.09, "H2": 0.2, "H3": 0.12, "H4": 0.11, "H5": 0.1, "C1": 0.02, "C2": 0.43, "C3": -0.02, "C4": 0.36, "C5": 0.51, "C6": 0.0, "C7": 0.64, "C8": -0.06, "C9": 0.62, "Cl1": -0.18, "Cl2": -0.62, "Cl3": -0.2, "Cl4": -0.18}, "mean_basin_volumes_Å3": {"N": 12.1, "H": 6.0, "Cu": 12.6, "C": 9.6, "S": 24.0, "Cl": 29.9, "F": 15.4}}, "structure": {"cell": {"a": 7.287, "b": 8.85, "c": 10.854, "alpha": 101.07, "beta": 107.68, "gamma": 102.72}, "sites": [["N", "2i", 0.0659, 0.7957, 0.9539], ["H", "2i", 0.1622, 0.5871, 0.2374], ["H", "2i", 0.1344, 0.9474, 0.6443], ["H", "2i", 0.1859, 0.3965, 0.86], ["H", "2i", 0.3672, 0.8992, 0.0727], ["H", "2i", 0.4589, 0.6477, 0.0202], ["Cu", "1a", 0, 0, 0], ["C", "2i", 0.0412, 0.4823, 0.1684], ["C", "2i", 0.0795, 0.3363, 0.1317], ["C", "2i", 0.1536, 0.5098, 0.8861], ["C", "2i", 0.2043, 0.8739, 0.5925], ["C", "2i", 0.2547, 0.788, 1.0064], ["C", "2i", 0.3041, 0.647, 0.9756], ["C", "2i", 0.3603, 0.3491, 0.4546], ["C", "2i", 0.4112, 0.4205, 0.3609], ["C", "2i", 0.4476, 0.4272, 0.5912], ["S", "2i", 0.3236, 0.3117, 0.1894], ["Cl", "2i", 0.089, 0.8422, 0.4169], ["Cl", "2i", 0.166, 0.1001, 0.8736], ["Cl", "2i", 0.1654, 0.6882, 0.6344], ["Cl", "2i", 0.4643, 0.9772, 0.6491], ["F", "2i", 0.228, 0.2034, 0.4139], ["F", "2i", 0.3933, 0.3546, 0.6768]], "relaxed_in": "r²SCAN+rVV10", "starting_structure": "a measured one from the Crystallography Open Database"}, "ground_state": {"method": "r²SCAN+rVV10", "program": "our DFT code", "energy_above_hull_meV_per_atom": 282, "magnetic_order": "ferromagnetic", "kind_of_order_is_decided_in_this_method": false}, "notes_on_the_results": {"notes": ["The remaining notes are on the crystal's structure and ground state.", "Its volume ends 6% smaller than in the measured structure from which it began. The calculation leaves out thermal and zero-point expansion.", "The magnetic order is undecided, since the lowest states are too close to rank with confidence. The spins lie 7.3 Å or more apart and hardly couple, so they would be paramagnetic at all but the lowest temperatures.", "The gap depends on the order: in r²SCAN+rVV10 and on the same k-points, another state, with opposed spins and no net moment, has a gap that is 0.08 eV wider."]}, "run_times": {"this_property": ["Our DFT code, r²SCAN+rVV10 single point with Bader charges (45 atoms, 72 k-points, spin-polarised): 2.0 min on 16 vCPUs (AMD EPYC)."]}}